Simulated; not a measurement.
{"film": "amorphous In–Ga–Zn oxide (In:Ga:Zn = 2:1:1)", "defect": "one H in an oxygen vacancy", "method": "Plane-wave PAW DFT in VASP 6.6.1, with the potentials In_d, Ga_d_GW, Zn, O and H, at 450 eV, in a periodic amorphous cell of about 72 metal atoms, made self-consistent at the one k-point (¼, ¼, ¼). Each run begins with a rough one in PBEsol, which in a charged cell gives a BRMIX warning, as it starts from neutral atoms. Every run is a single point at a structure that r²SCAN relaxed in our DFT code, in a cell that a learned potential had quenched. A defect's structure is a minimum from a search about one site. It needn't be the lowest there, nor its charge the stable one. The cell has one defect for about 100 O, and a uniform background cancels any charge. Its O are matched to the perfect film's by the least movement, which also names any vacant site, and a distance from the defect is from the nearest of that site and its H. r²SCAN and LAK are meta-GGAs, and HSE06 is a screened hybrid. A quadrupole coupling, as NMR sees it, is C_Q = eQV_zz/h, where V_zz is the largest principal value in size of the electric field gradient at the nucleus, with the atoms at rest and no spin. η is that tensor's asymmetry, from 0 to 1, and near 1 the sign of C_Q means little. Q is 2.85783 for ²H, −25.58 for ¹⁷O, 772 for ¹¹⁵In, 107 for ⁷¹Ga and 122 for ⁶⁷Zn, in mb (Pyykkö, Mol. Phys. 116, 1328, 2018), the last good to 8%. The cores are frozen, so their polarisation is left out. The atoms described are any H, any hydroxyl's O, the nearest metal to any H on metal and, where electrons are trapped, the nearby metal or pair of metals whose spheres gain most s electrons in r²SCAN. Beside an H, those must also match the metals that hold the electrons in our DFT code. If that leaves no O or no metal, the most changed one is added, which is that within 4 Å whose 1s level the defect moves most, up or down. In, Ga and Zn count as bonded to O within 2.65, 2.35 and 2.5 Å, and to H within 2.45, 2.2 and 2.25, and H to O within 1.3.", "film's_making": "The film is modelled by 8 cubic, periodic and stoichiometric cells of 171 atoms, with no surface and no hydrogen of their own. A learned potential cooled each from a melt, at 10 K/ps from 1,900 to 700 K, at no pressure. r²SCAN relaxed the cells to zero pressure, though a cube keeps a shear stress of about 1 GPa, and aged them: it put a vacancy (neutral, and +2) or a proton at each O, or a hydride beside each metal atom, relaxed, undid that and relaxed again, and kept any form that was over 0.04 eV lower with no O–O or metal–metal bond. A wider search can still find lower ones. A sputtered or ALD film isn't made so, and its structure may differ.", "known_errors": "Against PySCF's r²SCAN with all electrons in 11 small molecules, the gradients at In, Ga and Zn were on average 10 to 12% too small with the usual potentials, and 2 to 4% with semicore ones, which free the next s and p shells. With either they were about 4% too small at O, and 3% too large at H. In four cells of amorphous InGaZnO₄, semicore potentials raised In's by 10%, Ga's by 9% and Zn's by 4%. No value here is corrected for that. In five defects' cells with the usual potentials, a cutoff of 600 eV or four k-points moved an element's in r²SCAN by under 1% on average. No larger cell was tried, and no second code has repeated a film.", "lab_check": "Against seven measured couplings of Zn, Ga and O in crystalline oxides and hydroxides, r²SCAN's median miss was 20%, which misses our bar of 15%, LAK's 20% and HSE06's 18%. r²SCAN's were 20 to 26% too small at three Ga, 43% at the one Zn, and up to 17% too large at three O. With semicore potentials, which we tried afterwards, its median miss was 18%. We found none at In or H, or in a film.", "series": "Quadrupole couplings: single H atoms in oxygen vacancies in amorphous In–Ga–Zn oxide (In:Ga:Zn = 2:1:1)", "cell": {"name": "cell 5, site 146", "atoms_with_no_defect": "In36 Ga18 Zn18 O99", "side_Å": 13.19, "film's_density_g/cm³": 6.1}, "charge": "+1", "hydrogen_is": "H on metal", "metals_about_the_vacant_site_in_the_perfect_film": "InGaZn", "atoms_within_4_Å_of_the_defect_or_described_below,_by_their_numbers_in_this_cell,_xyz_in_Å": "the vacant site: 0.19 0.00 0.00; H 170: 0.00 0.00 0.00; Ga 42: -0.59 -1.33 0.75; Zn 54: 2.19 0.22 0.47; In 11: -0.57 1.83 -0.81; O 98: 1.75 -1.80 0.63; O 161: 1.68 2.01 -0.20; O 135: -2.43 -0.92 0.75; O 147: -0.69 -2.84 -0.36; O 104: -0.59 2.72 1.05; O 153: -0.26 -1.66 2.51; O 75: -2.19 0.92 -1.92; O 113: 0.47 2.16 -2.65; O 152: 2.86 0.39 2.42; In 32: 1.25 -3.38 -0.79; In 29: -3.47 -0.52 -1.06; O 119: 2.43 -0.52 -2.86; O 164: 3.88 -0.32 -0.27; In 14: 1.15 -0.63 3.66; O 96: -2.13 0.74 3.28", "nuclei": [{"nucleus": "²H of atom 170", "is": "an H on metal", "neighbours_(and_how_many_O_each_metal_has)": "Ga at 1.64 Å (3 O), In at 2.08 Å (5 O), Zn at 2.25 Å (4 O); nearest O at 2.58 and 2.63 Å", "C_Q_MHz": {"r²SCAN": 0.07, "LAK": 0.073, "HSE06": 0.072}, "η": {"r²SCAN": 0.27, "LAK": 0.27, "HSE06": 0.27}}, {"nucleus": "¹⁷O of atom 161", "is": "the most changed O within 4 Å", "neighbours_(and_how_many_O_each_metal_has)": "Ga at 1.94 Å (5 O), Zn at 1.98 Å (4 O), In at 2.29 Å (5 O), In at 2.33 Å (5 O)", "from_the_defect_Å": 2.51, "in_the_perfect_film": "Ga at 1.89 Å (5 O), Zn at 2.10 Å (5 O), In at 2.16 Å (5 O), In at 2.37 Å (6 O)", "moved_from_there_Å": 0.23, "in_the_perfect_film_in_r²SCAN": {"C_Q_MHz": 3.19, "η": 0.19}, "C_Q_MHz": {"r²SCAN": -3.27, "LAK": -3.17, "HSE06": -3.29}, "η": {"r²SCAN": 0.61, "LAK": 0.64, "HSE06": 0.6}}, {"nucleus": "⁷¹Ga of atom 42", "is": "the nearest metal to an H on metal", "neighbours": "O at 1.82, 1.88 and 1.88 Å; H at 1.64 Å; nearest metal Zn at 3.06 Å", "from_the_defect_Å": 1.64, "in_the_perfect_film": "O at 1.79, 1.83, 1.85 and 1.89 Å; nearest metal Zn at 3.06 Å", "moved_from_there_Å": 0.11, "in_the_perfect_film_in_r²SCAN": {"C_Q_MHz": 13.6, "η": 0.97}, "C_Q_MHz": {"r²SCAN": -12.3, "LAK": -12.5, "HSE06": -12.7}, "η": {"r²SCAN": 0.43, "LAK": 0.44, "HSE06": 0.41}}], "other_atoms_within_4_Å": {"columns": "the atom (and its neighbours), its distance from the defect in Å, C_Q in MHz in the perfect film in r²SCAN, the same here in r²SCAN, LAK and HSE06, and η here in r²SCAN", "rows": ["Zn 54 (4 O and 1 H, was 5 O) 2.07 -25.9 -16.2 -16.6 -16.8 0.77", "In 11 (5 O and 1 H, was 6 O) 2.08 179 -253 -252 -268 0.77", "O 98 (InGaZn, was In2GaZn) 2.46 2.87 4.29 4.12 4.42 0.44", "O 135 (In2GaZn) 2.71 -1.76 -1.66 -1.53 -1.80 0.69", "O 147 (InGa2) 2.95 4.85 4.72 4.29 4.99 0.60", "O 104 (In3) 2.98 4.42 5.22 4.78 5.51 0.16", "O 153 (InGaZn) 3.02 5.31 5.94 5.57 6.15 0.21", "O 75 (In2Ga) 3.05 5.10 5.38 4.94 5.58 0.31", "O 113 (In2GaZn) 3.43 1.90 1.54 1.29 1.70 0.48", "O 152 (In3Zn) 3.62 3.02 3.10 2.92 3.23 0.78", "In 32 (6 O, was 5 O) 3.63 294 262 258 273 0.71", "In 29 (6 O) 3.67 -100 -111 -109 -117 0.82", "O 119 (InGaZn) 3.67 4.40 4.07 3.73 4.24 0.48", "O 164 (In2Zn) 3.72 4.52 4.95 4.69 5.14 0.31", "In 14 (5 O) 3.83 -215 -234 -232 -246 0.27", "O 96 (In3) 3.98 5.52 5.70 5.34 5.93 0.09"]}, "run_times": ["r²SCAN ground state, with core levels and field gradients, in VASP, 2 runs (171 atoms): 747 to 950 s each on 16 vCPUs (AMD EPYC, Intel Xeon).", "LAK ground state, with core levels and field gradients, in VASP (171 atoms): 878 s on 16 vCPUs (AMD EPYC).", "HSE06 ground state, with core levels and field gradients, in VASP (171 atoms): 2,902 s on 16 vCPUs (AMD EPYC)."]}